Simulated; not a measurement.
{"formula": "Ag5Al2", "space_group": "Immm", "property": "orbital make-up of the electronic states", "method": {"name": "r²SCAN, with Löwdin's projections of the states", "program": "our DFT code", "known_error": "In our tests on 61 crystals, our DFT code and VASP agreed within 0.05 eV on a centre and 1 point on a share nine times in ten, but another choice of orbitals often changes a share by 10 to 60% of itself, and typically moves a centre by 0.1 eV, or by 0.3 for an early metal's d and 0.7 for a metal's p."}, "notes": ["Our DFT code projects the states on free atoms' orbitals, made orthogonal by Löwdin's method, and our own script averages over energy, so counts and shares are approximate.", "A shell's centre is the mean energy of the middle 80% of its filled states, over all its element's atoms, and its marks are the means around their 10% and 90% points. Its count includes its share of the bonds, so a formally empty shell has one too.", "Energies are from the Fermi level, and states are counted down to −12 eV, or −17 for Al 3p. A shell may have gaps between its marks, so its centre is a mean and needn't be a level. Weight in a distant band can pull a mark far out, and the centre too.", "Densities of states are of both spins, and are converged to about 5%, except beside narrow peaks and in dips. Those at the Fermi level are averaged over about 0.1 eV, so beside a steep edge they take in its tail."], "caution": "Some of these results are doubtful; see the notes after them.", "structure": {"cell": {"a": 2.883, "b": 4.006, "c": 20.222}, "sites": [["Ag", "2a", 0, 0, 0], ["Ag", "4i", 0, 0, 0.1393], ["Ag", "4i", 0, 0, 0.2866], ["Al", "4i", 0, 0, 0.4271]], "relaxed_in": "r²SCAN", "starting_structure": "a calculated one from the Alexandria database"}, "values": {"filled_shells": {"Ag 4d": {"electrons_per_atom": 9.8, "centre_eV": -5.32, "lower_mark_eV": -6.7, "upper_mark_eV": -3.8}, "Al 3p": {"electrons_per_atom": 2.5, "centre_eV": -3.87, "lower_mark_eV": -7.6, "upper_mark_eV": -0.7}}, "states_at_the_fermi_level_per_eV_per_atom": 0.28, "mean_states_per_eV_per_atom_in_ranges_from_the_fermi_level": {"−1.5 to 0 eV": 0.27, "−0.3 to 0 eV": 0.28, "0 to 0.3 eV": 0.26, "0 to 1.5 eV": 0.28}, "shares_at_the_fermi_level_percent": {"Al 3p": 39, "Ag 4d": 13, "the rest": 48}, "states_at_the_fermi_level_per_eV_per_atom_of_its_element": {"Ag 4d": 0.051, "Al 3p": 0.38}}, "ground_state": {"method": "r²SCAN", "program": "our DFT code", "energy_above_hull_meV_per_atom": 53, "magnetic_order": "none"}, "notes_on_the_results": {"notes": ["Within 1.5 eV of the Fermi level the density of states, per eV and atom and averaged over about 0.1 eV, is highest (0.32) at +1.20 eV. Within 1.5 eV of the Fermi level it is lowest (0.25) at −0.80 eV.", "The rest of the states lies in shells that aren't named, such as most elements' outer s, or in no orbital, as between the atoms. At the Fermi level it is so large that the named shells are a poor description. Most metals' empty p shells aren't projected on, so their neighbours' counts and shares take in part of that weight.", "The remaining notes are on the crystal's structure and ground state.", "Another structure of this formula, one from Alexandria in space group C2/c, lies 33 meV per atom below the crystal."]}, "run_times": {"this_property": ["Our DFT code, r²SCAN single point with density of states (7 atoms, 12×12×12 k-mesh, 23×23×23 k-mesh for the density of states): 1.7 min on 16 vCPUs (Intel Xeon)."]}}